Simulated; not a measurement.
{"formula": "BaMgIrZn2", "space_group": "P4/mmm", "property": "optical response and colour of a metal", "method": {"name": "r²SCAN", "program": "dft", "known_error": "In our tests on 21 metals, its reflectance near 633 nm missed the measured one by 4 percentage points in the median, but by 19 to 28 in copper, TiN and AuAl₂, and in an earlier test by 38 in VN."}, "notes": ["The spectrum is that of independent particles, without local fields or spin–orbit coupling. The free electrons' damping isn't calculated, but taken as 0.1 eV. The transitions between bands are smeared by 0.1 eV, and their lifetimes, which would smooth peaks and dips, are left out.", "A reflectance is a flat surface's at normal incidence, and the colour is that of its mirror reflection in daylight. They and ε are means over polarisations. The film is free-standing and has that mean ε, and the sunlight is AM1.5G. The sphere is far smaller than the wavelength, and a value for a range is a mean over photon energy.", "The lowest plasmon is taken as the first energy at which ε₁ rises through zero with an ε₂ under 2, or under 5 if that zero is sharp. The strongest peak of energy loss can lie far higher. Over 8 eV ε₁ often grazes zero, so the plasmon can be many eV wide, and another zero could have counted. Its energy hasn't been tested against measurement."], "values": {"unscreened_plasma_energy_of_free_electrons_eV": 4.35, "least_unscreened_plasma_energy_over_polarisations_eV": 4.27, "polarisation_of_plasmon_and_onset": "none, as they are those of the mean ε", "lowest_plasmon_eV": 10.22, "interband_onset_eV": null, "reflectance_percent": {"450 nm": 36, "550 nm": 33, "633 nm": 29, "650 nm": 28}, "permittivity_at_633_nm": {"ε1": 6.9, "ε2": 6.6}, "interband_ε2": {"0.5 eV": 7.7, "0.75 eV": 7.4, "1 eV": 5.0, "1.25 eV": 3.2, "1.5 eV": 2.8, "2 eV": 6.8, "3 eV": 8.7, "5 eV": 6.1}, "colour_CIELAB": {"L*": 64, "a*": -3, "b*": -4, "C*": 5}, "sunlight_absorbed_by_an_opaque_piece_percent": 57, "daylight_through_a_10_nm_film_percent": 44, "width_of_hyperbolic_range_eV": 0.0, "absorption_of_a_small_sphere_in_water_um2_per_um3": {"400 to 700 nm": 15, "700 to 1350 nm": 16}, "mean_interband_ε2_from_800_to_2500_nm": 5.1}, "structure": {"cell": {"a": 4.932, "c": 4.959}, "sites": [["Ba", "1a", 0, 0, 0], ["Mg", "1c", 0.5, 0.5, 0], ["Ir", "1d", 0.5, 0.5, 0.5], ["Zn", "2e", 0, 0.5, 0.5]], "relaxed_in": "r²SCAN", "starting_structure": "a calculated one from the Alexandria database"}, "ground_state": {"method": "r²SCAN", "program": "dft", "energy_above_hull_meV_per_atom": 32, "magnetic_order": "none"}, "notes_on_the_results": {"notes": ["The free electrons' plasma energy is 4.35 eV (4.4 across c and 4.3 along c). The mean ε₁ first rises through zero at 1.42 eV, but with an ε₂ of 3.6 that is too damped to count as a plasmon. With such a loss a zero counts only if its width is under a fifth of its energy, and this one's width is 0.38 eV. The lowest zero that is sharp, or has little loss, is the plasmon at 10.22 eV. By axis, the lowest plasmons are: none under 8 eV (a zero at 1.38 eV is too damped) across c and 1.49 eV along c.", "Up to 8 eV, the mean ε₂ of the transitions between bands has local peaks of 10 at 2.6 eV and 11 at 3.8 eV. It is already over 1 at 0.3 eV, the lowest energy that is looked at, so no onset is given. A clear window, in which it stays under 1 just above the plasmon, is looked for only where the plasmon lies under 5 eV.", "At 633 nm, by axis, ε is 7.8 + 7.9i across c and 5.2 + 4.0i along c. Depending on the polarisation, it reflects 33% across c and 22% along c, a contrast of 11 points.", "Between 0.5 and 5 eV, a small sphere of it in water absorbs with its most prominent peak at 1.31 eV, where its cross-section for each volume is 32 μm² per μm³ and ε is −3.7 + 3.2i for the polarisation that absorbs most. By 5 eV that cross-section has risen further, to 77. The sphere's plasmon needs ε₁ near −3.5 and a small ε₂.", "From 3.91 eV to 4.88 eV, ε₁ is negative for one polarisation and positive for another, and that is the widest of several such stretches. But to count as hyperbolic it has to be larger in size than ε₂ in both, and no such range is 0.05 eV wide. Within that stretch it comes nearest at 4.29 eV, where ε is −2.2 + 8.6i across c and 2.0 + 7.6i along c."]}, "run_times": {"this_property": ["r²SCAN single point with independent-particle optics (5 atoms, 490 k-points, 245-point k-mesh for the optics, 76 bands, k·p interpolation between the k-points): 39 s on 4 vCPUs (AMD EPYC)."]}}